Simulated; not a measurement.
{"step": "MoOBr4* → MoBr4* + O*", "face": "tetragonal MoSi₂(112)", "about": "Part of a network of reactions for the thermal atomic layer deposition of MoSi2 on itself. The slab was cut from the crystal at rev-vdW-DF2's lattice (a = 3.215, c = 7.867 Å), and is 8.3 Å thick, with its lowest 57% of atoms held and Si outermost. In rev-vdW-DF2 it had the lowest surface energy of 19 endings of 9 low-index faces that aren't polar, each in its smallest cell, at chemical potentials midway between those of the film's equilibria with its two neighbouring solids. In rev-vdW-DF2's tests of this slab with Cl, CO and an adatom, a finer k-mesh than the energies' moved an energy of adsorption by up to 0.02 eV (1.8%), a wider cell (where the site was the same) by 0.03 eV (2.3%), and more held layers by 0.09 eV (7.4%), where the percentages are of those energies' mean size. Its outer atoms shift off their symmetric places, in patterns that lie within 0.02 eV a cell of one another. The film is taken to be this form of the crystal, though it may grow in another, or be amorphous.", "method": "Plane-wave PAW DFT in our DFT code. rev-vdW-DF2 made the structures and vibrations, from starts that learned potentials proposed, and r²SCAN+rVV10, optB88-vdW and RPBE are single points on those structures. optB88-vdW is close kin to rev-vdW-DF2, so their agreement shows little, and RPBE has no dispersion, so it binds large fragments too weakly. A star marks what is adsorbed. Each fragment is alone in its cell on a clean face, where a film that grows is crowded and rough. Energies are electronic, with no zero-point energy unless they say so. The slab is Mo24Si60, with its lowest 48 atoms held, in a cell of 1.24 nm² by 25 Å, with a dipole correction. Its k-mesh is 2×2 shifted for structures and 3×3 for energies, which are extrapolated from a Gaussian smearing of 0.2 eV. Each energy had a search for lower electronic states. rev-vdW-DF2's also tested for a magnet, and the other methods have spin only where it found one. Wavenumbers are with the slab held still, so by the reduced mass the stretch of a bond to one of its atoms is too low, by up to about half where that atom is much the lighter. Reactants and products are each at their lowest found, and apart, from runs that aren't among those timed here. For a metal complex that any cycle doses, a whole silane, H2, O2, O3 and N2O, that is only among the forms in which it lands from the gas. Free molecules and solids were relaxed in rev-vdW-DF2 too, in cells and meshes of their own, and each method has one cutoff for them and the slab. Atoms count as bonded within 1.22 times the sum of their covalent radii plus 0.1 Å, and hollows of different stacking aren't told apart.", "search": "The learned potential PET-MAD began 18 scans and 40 guesses with the bonds half made, and refined the lowest, which it also tried at 24 other places. Another learned potential climbed from 32 copies of the lowest tops. DFT tried 2 of the lowest paths, and a lower one may exist. Moves between sites and conformers are taken to be faster than the step. One calculator jumped between all these structures, which is the likely cause of any warning on its trajectory's energy.", "known_errors": ["Against 15 barriers of small molecules on Ru, Rh, Ir and NiAl, derived from measurements (three are those of functionals that match molecular beams, one of them RPBE), the mean absolute error was 0.41 eV (46% of the mean size) in rev-vdW-DF2, 0.50 (55%) in r²SCAN+rVV10, 0.35 (39%) in optB88-vdW and 0.16 (18%) in RPBE. On average rev-vdW-DF2 put the 7 from the gas 0.56 eV (77%) too low, the 5 splittings on the surface 0.29 eV (31%) too low and the 3 recombinations 0.28 eV (22%) too high. In rev-vdW-DF2, 29 differences between them of over 0.2 eV (0.87 on average) were 58% off, and 86% had the right sign. So rev-vdW-DF2 missed our pass mark (0.2 eV and 25%, with differences under 50% off and 85% right in sign). RPBE met it. Trends between faces are barely tested. No measured case had a halogen, a precursor or a large ligand, or was on Mo or a silicide.", "In all 26 whole reactions that were checked against tabulated enthalpies (of metal halides, carbonyls and RuO₄), all four methods put the way from the gaseous precursor to the film too far uphill, by a mean 1.6 to 1.9 eV a molecule (47% to 57% of the mean size). Their spread doesn't show this error, and how it's shared among the steps is unknown.", "A random 162 steps were searched again on PET-MAD alone, about three times as hard and from another seed. In rev-vdW-DF2 its top was over 0.1 eV lower (about 14% of a typical barrier) in 24, and that much higher in 11. Only 10 of the lower ones were converged saddles that lead to the products, and those were at most 0.5 eV lower.", "As a test of the program alone, VASP made r²SCAN+rVV10 single points on the same structures for 1099 steps of smaller fragments without spin. Its barriers differed from our DFT code's by a mean 0.004 eV (0.6% of their mean size), and by at most 0.03."], "outcome": "On the lowest proposed path DFT couldn't converge this step's saddle, so the barrier is only an estimate, which may be too high or too low. The top is no stationary point: DFT relaxed it with its reacting coordinates held where PET-MAD's path was highest, and with springs on any other bond within the adsorbate that was about to part. Its distances from the slab were held too, as a first relaxation slid away from that point or was otherwise unsound. ", "reaction_energy_eV": {"rev-vdW-DF2": -0.21, "r²SCAN+rVV10": -0.18, "optB88-vdW": -0.18, "RPBE": -0.06, "range": "0.15 eV, 95% of their mean size (0.03 eV without RPBE)", "signs": "agree"}, "in_rev-vdW-DF2": {"apart": {"MoOBr4*": "Mo to 1 Mo and 3 Si; Br to 1 Si (×3); O to 1 Si", "MoBr4*": "Mo to 1 Mo and 2 Si; Br to 1 Si (×4)", "O*": "O to 1 Mo and 2 Si"}, "at_the_top": {"bonds_to_the_slab_Å": {"Mo1–Si(s)": [2.43, 2.5], "Mo1–Mo(s)": [3.12], "Br2–Si(s)": [2.41], "Br3–Si(s)": [2.55], "Br4–Si(s)": [2.56], "Br5–Si(s)": [2.58], "O6–Si(s)": [1.71, 1.78], "O6–Mo(s)": [2.25]}, "own_bonds_Å": {"Mo1–Br2": 2.74, "Mo1–Br3": 2.68, "Mo1–Br4": 2.63, "Mo1–Br5": 2.59}, "bader_charge_e": -2.69, "bader_charges_e": {"Mo1": 0.81, "Br2": -0.53, "Br3": -0.49, "Br4": -0.45, "Br5": -0.46, "O6": -1.57}, "work_function_eV": {"clean": 4.58, "with_it": 4.85}, "d_band_centre_of_the_bonded_atoms_when_clean_eV": -0.28, "moment_of_the_cell_μB": 1.19, "largest_move_of_a_slab_atom_Å": 0.45, "wavenumbers_cm-1": "22 38 50 61 76 93 97 100 110 122 131 143 167 196 233 327 414 551"}}, "notes": ["No barrier was sought between the gas and its adsorbed state."], "doubts": ["Some of these results are doubtful; see the notes after them."], "notes_on_the_results": {"doubts": ["MoOBr4* moves an atom of the slab by 1.15 Å, so it doesn't simply lie on the face as that was cut."]}, "run_times": ["a search for a fragment's poses with the learned potential PET-MAD (90 atoms): 840 s on 16 vCPUs (AMD EPYC).", "a search for a step's saddles with the learned potential PET-MAD (90 atoms): 1,353 s on 16 vCPUs (AMD EPYC).", "rev-vdW-DF2 search for a saddle and its ends in our DFT code, with the learned potential PET-MAD choosing the steps, 3 runs (90 atoms): 1,340 to 6,694 s each on 16 vCPUs (AMD EPYC).", "rev-vdW-DF2 relaxation of a slab in our DFT code (84 atoms): 23 s on 16 vCPUs (AMD EPYC).", "rev-vdW-DF2 single point on a slab in our DFT code, with a search for lower electronic states, 3 runs (84 to 90 atoms): 16 to 251 s each on 16 vCPUs (AMD EPYC).", "r²SCAN+rVV10 single point on a slab in our DFT code, with a search for lower electronic states, 2 runs (84 to 90 atoms): 92 to 499 s each on 16 vCPUs (AMD EPYC).", "optB88-vdW single point on a slab in our DFT code, with a search for lower electronic states, 2 runs (84 to 90 atoms): 29 to 268 s each on 16 vCPUs (AMD EPYC).", "RPBE single point on a slab in our DFT code, with a search for lower electronic states, 2 runs (84 to 90 atoms): 41 to 230 s each on 16 vCPUs (AMD EPYC).", "searches for saddles and their ends with a learned potential, and not DFT (90 atoms): 32 s on one shared H100.", "rev-vdW-DF2 relaxation of a held top in our DFT code, with the learned potential PET-MAD choosing the steps (90 atoms): 193 s on 16 vCPUs (AMD EPYC).", "rev-vdW-DF2 force constants of an adsorbate by finite differences in our DFT code (90 atoms): 812 s on 16 vCPUs (AMD EPYC)."]}